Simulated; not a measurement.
{"formula": "C7H12AgNO3S", "space_group": "C2", "property": "surface energy and band edges", "of": {"face": "(4 0 -1)", "termination": "H (out of CH5), with AgC (out of AgCH) at 1.10 Å, OH (out of CONH2) at 1.35 Å, H at 1.48 Å, S (out of H2S) at 1.65 Å, CO at 2.06 Å, 2 H (out of H2S) at 2.67 Å, CNH (out of CONH2) at 3.03 Å, H (out of AgCH) at 3.21 Å, 2 C at 3.46 Å, C at 3.60 Å, OH at 3.71 Å, CH5 at 3.92 Å, CH4 (out of CH5) at 4.43 Å and OH at 4.63 Å beneath it as cut"}, "method": {"name": "r²SCAN+rVV10 on a slab", "program": "dft"}, "notes": ["The cut isn't flat, but goes round some atoms.", "The cut breaks 3.2 Ag–O (2.40 Å) bonds per nm², besides 1.6 Ag–Ag (2.78 Å) contacts, for the two new faces together.", "The slab is bare and stoichiometric. A learned potential (PET-OMat) chose its cut and starting positions, from which r²SCAN+rVV10 relaxed it, with its middle held.", "The remaining notes are on the crystal's structure and ground state.", "r²SCAN+rVV10 puts Cu's and Ag's filled d levels too high, so such a compound's gap is typically 0.6 to 1.1 eV too narrow, and can close."], "caution": "Some of these results are doubtful; see the notes after them.", "structure": {"cell": {"a": 15.913, "b": 4.738, "c": 14.056, "beta": 110.78}, "sites": [["Ag", "4c", 0.0384, -0.012, 0.4252], ["C", "4c", 0.016, 0.5915, 0.7874], ["C", "4c", 0.1635, 0.5748, 0.3374], ["C", "4c", 0.1618, 0.8829, 0.0045], ["C", "4c", 0.1899, 0.88, 0.3296], ["C", "4c", 0.1516, 0.2214, 0.6425], ["C", "4c", 0.1966, 1.0017, 0.1107], ["C", "4c", 0.2691, 0.9013, 0.2915], ["O", "4c", 0.1147, 0.0555, 0.6848], ["O", "4c", 0.1306, 0.2613, 0.5481], ["O", "4c", 0.1854, 0.254, 0.127], ["N", "4c", 0.2408, 0.8219, 0.1852], ["H", "4c", 0.0026, 0.7982, 0.8127], ["H", "4c", 0.0026, 0.4258, 0.834], ["H", "4c", 0.1039, 1.0066, 0.9592], ["H", "4c", 0.0859, 0.5828, 0.7924], ["H", "4c", 0.1336, 0.9962, 0.2759], ["H", "4c", 0.1642, 0.4508, 0.272], ["H", "4c", 0.1441, 0.6604, 0.0042], ["H", "4c", 0.2076, 0.982, 0.4038], ["H", "4c", 0.2092, 0.4767, 0.4067], ["H", "4c", 0.2132, 0.9027, -0.0301], ["H", "4c", 0.2073, 0.6202, 0.7012], ["H", "4c", 0.2413, 0.6131, 0.1687], ["S", "4c", 0.0524, 0.5354, 0.3443]], "relaxed_in": "r²SCAN+rVV10", "starting_structure": "a measured one from the Crystallography Open Database", "slab": {"atoms": 250, "thickness_A": 19.8, "surface_cell": {"a": 4.74, "b": 26.47, "gamma": 84.9}}}, "values": {"surface_energy_J_per_m2": null, "ionisation_energy_eV": null, "electron_affinity_eV": null}, "ground_state": {"method": "r²SCAN+rVV10", "program": "dft", "energy_above_hull_meV_per_atom": 154, "magnetic_order": "none"}, "notes_on_the_results": {"notes": ["More than 3.5 Å below the face, neighbouring atoms move 1.5 Å against each other as the slab relaxes, so it may no longer be a piece of this crystal. So its figures are unreliable, and none is given as a value.", "The remaining notes are on the crystal's structure and ground state.", "The crystal's relaxation moved far from the starting structure.", "Its volume ends 6% smaller and its cell's c ends 9% shorter than in the measured structure from which it began. The calculation leaves out thermal and zero-point expansion."], "on_the_method": {"known_error": "None applies, since it gives no value."}}, "run_times": {"this_property": ["The learned potential PET-OMat, first guess at the structure, which DFT may not use (50 atoms): 22 s on 4 vCPUs (Intel Xeon).", "The learned potential PET-OMat, screening and relaxations of candidate slabs, 7 runs: from 7 s (at most 128 atoms) to 18 min (at most 200 atoms, 8 faces) on 16 vCPUs, summing to 53 min.", "r²SCAN+rVV10 relaxation in a fixed cell, 6 runs (cell with vacuum): from 37 s (100 atoms, 8 k-points, 11 steps) to 17 min (250 atoms, 4 k-points, 22 steps) on 16 vCPUs, summing to 30 min.", "r²SCAN+rVV10 single point, 10 runs: from 8 s (50 atoms, 35 k-points) to 2.1 min (250 atoms, 5 k-points, cell with vacuum) on 16 vCPUs, summing to 7.9 min.", "r²SCAN+rVV10 single point with band energies, 5 runs: from 13 s (50 atoms, 25 k-points, bands at 1 k-point) to 5.8 min (250 atoms, 5 k-points, bands at 12 k-points, cell with vacuum) on 16 vCPUs, summing to 13 min.", "HSE06 single point with band energies (50 atoms, 16 k-points, bands at 1 k-point): 45 s on 16 vCPUs (AMD EPYC).", "HSE06 single point (100 atoms, 3 k-points, cell with vacuum): 2.9 min on 16 vCPUs (Intel Xeon).", "Together these used 29 vCPU-hours.", "These runs were for 3 cuts of its faces together."]}}